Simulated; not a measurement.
{"formula": "CaY5Mg6", "space_group": "Immm", "property": "magnetic ground state among collinear orders", "method": {"name": "r²SCAN", "program": "dft", "known_error": "On metals with no moment on V to Ni or in an f shell in our tests, it told rightly whether a magnet has a net moment or is an antiferromagnet in 4 of 7, gave moments to 7 of 18 that have no magnetic order, and made weak magnets' moments several times too large. Its competing phases and elements may have used one too. Put on one zero, their energies agreed within 0.13 meV per atom in nine of ten, but about one magnetic run in fifty ended in another state."}, "notes": ["The moments are spins alone, and a site's is that within a sphere whose radius is about 0.4 of its atom's shortest bond.", "A label such as Y1 counts that element's sites, in the structure's order.", "r²SCAN can give a metal moments that are too large, or that the real one lacks, and can choose the wrong order."], "caution": "Some of these results are doubtful; see the notes after them.", "values": {"magnetic_order": "ferromagnetic", "kind_of_order_is_decided_in_this_method": true, "net_moment_μB_per_formula_unit": 0.05, "magnetisation_T": 0.002, "site_moments_μB": {"Y1": 0.16, "Y3": -0.08}, "spin_polarisation_at_fermi_level_percent": -4, "list_of_orders": [{"order": "parallel spins on Y1 with Y3 opposed", "energy_meV_per_magnetic_atom": 0}, {"order": "no moments", "energy_meV_per_magnetic_atom": 29}]}, "structure": {"cell": {"a": 5.436, "b": 7.671, "c": 16.279}, "sites": [["Ca", "2a", 0, 0, 0], ["Y", "2d", 0.5, 0, 0.5], ["Y", "4i", 0, 0, 0.3326], ["Y", "4j", 0.5, 0, 0.1665], ["Mg", "4h", 0, 0.243, 0.5], ["Mg", "8l", 0, 0.2526, 0.1681]], "relaxed_in": "r²SCAN", "starting_structure": "a calculated one from the Alexandria database"}, "ground_state": {"method": "r²SCAN", "program": "dft", "energy_above_hull_meV_per_atom": 9}, "notes_on_the_results": {"notes": ["By their coarse meshes of k-points, the list's energies can be several meV off.", "The polarisation is averaged over about 0.1 eV, and is negative since it favours the minority spin.", "This is the lowest state found from seven collinear starts. The list's distances and energies, per magnetic atom, are from rougher runs with fewer k-points, on the structure relaxed from parallel spins. With the full k-points, and relaxed only where that promised a gain, the best other state lies 28 meV per magnetic atom higher. The atoms that count as magnetic here are 1/5 of the Y."]}}